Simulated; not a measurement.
{"material": "amorphous SiO₂/largely crystalline HfO₂ with an oxide layer of Ta, at 3.6×10¹⁴ cations/cm²", "family": "thinner and thicker dipole layers between amorphous silica and largely crystalline hafnia", "design": {"dopant": "Ta", "codopant": null, "share": 50, "cations": 4}, "added_cations_1e14_per_cm2": {"Ta": 3.63}, "method": "Learned potentials made this structure. NEP89 quenched the two films, and PET-MAD relaxed them, and then, with every mass set to 25 u, melted the middle of the stack at 5000 K, held it at 3200 K for 4.5 ps, cooled it to 1400 K in 9 ps and then to 100 K, and relaxed it. r²SCAN at 500 eV (PAW, Γ point, dipole correction) then relaxed it for up to 12 steps, towards 0.12 eV/Å. Atoms tagged 0 stayed where the potentials put them, and those tagged 2 moved as one body. The undoped stacks' and crystalline oxides' values were calculated beforehand in the DFT code, with the same PAW files. A threshold shift is the vacuum step of a blank, which is the same stack with a layer of HfO₂, less this stack's. The blank's layer has as many cations as this one. What HSE06 adds to the blank is taken from a blank with eight. No cell was tested for whether bonds still join the silica to the hafnia.", "check_against_measurements": "At this dose the method failed its check. With La, Al and Y, mean shifts from the blank were 0.165 V off, where predicting no shift gives 0.166, though the three came out in the measured order. From the stack with no layer, which wasn't the check's zero, they were 0.05 V off. The measured values were interpolated or scaled from other doses, and the other elements and quantities are unchecked at this one. Measured with Ta alone, in other stacks: about +0.1 V from a cap of unknown dose (Sato et al., VLSI Symposium 2008).", "limits": "There is no silicon channel, gate metal or fixed charge, and the layer was put at the interface by hand. The potentials have no explicit long-range electrostatics. PET-MAD's energies favour large dipoles more than r²SCAN's do, so it probably exaggerates differences between layers. The slab's free faces can set its gap. The melt's height is fixed by an assumed volume for each oxide, which the added thickness mostly repeats.", "note": "This is one small glass. Its step scatters from glass to glass by 0.6 to 1.2 V, depending on the layer, so only the mean of many is a prediction. A state's shares are as the DFT code divides it among the atoms, and another division would give other shares.", "zero_of_the_shifts": "The blank only adds HfO₂ to HfO₂, which should shift nothing, yet its vacuum step lies 0.21 ± 0.05 V from that of the stack with no layer, for an unknown cause. So the zero of these shifts is unsure by about that much, and those from the blank were mostly more negative than the measured ones.", "threshold_shift_of_all_cells_V": {"mean": -0.264, "standard_error": 0.068, "cells": 128, "mean_from_the_stack_with_no_layer": -0.051}, "r2SCAN": {"vacuum_step_hafnia_less_silica_eV": -0.952, "slab_gap_eV": 3.784, "highest_filled_state_shares": {"O": 0.94, "Si": 0.0, "Hf": 0.05, "Ta": 0.0}, "lowest_empty_state_shares": {"O": 0.43, "Si": 0.0, "Hf": 0.55, "Ta": 0.02}, "threshold_shift_V": -0.277, "largest_force_left_eV_per_angstrom": 0.069, "dopants": {"Ta": {"effective_coordination_number": 4.81, "oxygen_bond_angstrom": 1.929, "share_of_its_oxygens_on_Si": 0.25, "share_of_its_oxygens_on_Hf": 0.5}}, "Si_O_Si_bridges": 42, "oxygens_on_one_Si": 12, "O_O_bonds": 0}, "structure_from_the_learned_potentials": {"cell_angstrom": [10.5, 10.5, 28.0], "elements": "O Si Si O O O Si O O O O Si O Si Si O Si Si O O O Si Si O O O O O O O O O Si O O O Si Si O O O Si O O O O Si O Si O Si O O O O Si O O Si Si O O Si Si O O Si O Si O O O Hf O O Hf O O Hf O O O Hf Hf Hf O O Hf O O Hf O O Hf O O O Hf O O O O O O Hf Hf O O O O O O O O O O O Hf Hf O O O O O O Hf Hf O O Hf O O Hf Hf Hf O O O O Hf O Hf Hf Hf Ta Ta O O Ta O O O O O O O Ta O", "tags": "11011110011110101111101110110111100101000000001100000110011111001001000012212211222112212211122211111112211121121222122111212212221122222111122111111111111111", "positions_angstrom": [[1.796, 2.745, 9.454], [1.821, 8.222, 9.318], [0.545, 3.571, 8.74], [0.017, 10.431, 15.142], [10.156, 4.297, 9.831], [8.694, 8.452, 14.244], [3.538, 4.79, 12.621], [4.433, 6.752, 5.153], [5.133, 9.379, 5.648], [9.194, 9.822, 10.632], [4.859, 5.455, 9.39], [8.372, 6.15, 11.129], [6.79, 5.958, 11.516], [8.955, 9.348, 6.789], [2.772, 1.864, 17.838], [5.259, 4.156, 5.208], [10.034, 8.644, 11.429], [6.725, 4.714, 12.614], [0.237, 9.148, 12.806], [5.05, 10.281, 10.462], [8.702, 4.566, 11.635], [8.358, 6.497, 8.043], [3.515, 10.16, 10.983], [6.826, 3.078, 12.517], [3.391, 3.813, 11.318], [4.256, 7.725, 7.59], [8.709, 6.536, 9.603], [9.133, 7.331, 11.905], [6.817, 6.023, 7.966], [2.716, 4.247, 13.875], [8.793, 2.127, 14.496], [3.198, 6.39, 12.486], [5.567, 0.792, 9.311], [9.848, 2.943, 7.765], [9.446, 10.3, 8.003], [3.462, 9.192, 12.243], [4.066, 5.213, 5.587], [3.159, 2.498, 10.369], [5.896, 3.523, 7.619], [5.955, 1.586, 5.693], [10.474, 4.151, 5.476], [6.244, 3.152, 6.073], [1.408, 8.662, 7.826], [2.59, 8.597, 5.585], [10.284, 9.016, 5.864], [8.441, 7.936, 7.363], [8.769, 3.541, 10.293], [9.196, 1.949, 10.162], [6.064, 0.06, 6.307], [7.864, 3.404, 5.886], [1.165, 8.214, 6.293], [2.559, 4.74, 5.139], [1.379, 4.453, 7.642], [7.194, 0.76, 9.439], [2.902, 1.148, 11.249], [1.242, 4.994, 6.09], [0.971, 6.608, 6.122], [2.586, 6.768, 9.259], [10.176, 9.059, 14.382], [8.786, 0.437, 9.498], [4.572, 2.126, 9.543], [7.345, 3.976, 9.58], [9.262, 3.897, 6.551], [3.867, 6.323, 8.38], [2.709, 9.469, 9.779], [5.434, 0.229, 7.807], [4.122, 8.143, 5.992], [0.603, 8.065, 10.361], [6.134, 4.733, 8.68], [9.126, 5.378, 7.193], [7.634, 10.082, 6.15], [3.843, 5.244, 7.186], [8.963, 6.539, 14.859], [5.419, 7.692, 21.044], [5.417, 10.415, 20.851], [10.08, 1.701, 15.971], [8.918, 7.691, 21.043], [7.17, 5.205, 22.806], [0.134, 7.547, 17.446], [6.563, 3.071, 15.899], [8.921, 10.414, 20.851], [0.168, 2.764, 22.856], [8.918, 3.912, 22.432], [8.987, 4.781, 18.616], [5.62, 5.947, 15.11], [3.667, 5.206, 22.806], [8.916, 2.44, 21.043], [3.648, 7.336, 17.479], [3.667, 8.014, 22.858], [7.168, 2.764, 22.861], [8.68, 9.912, 18.777], [0.086, 9.188, 18.976], [7.405, 5.219, 14.016], [8.92, 9.161, 22.434], [0.169, 8.013, 22.857], [0.169, 10.456, 22.808], [7.523, 6.27, 19.13], [1.795, 4.882, 18.798], [5.571, 7.468, 13.653], [3.714, 8.928, 19.074], [7.159, 6.966, 15.739], [3.32, 1.239, 16.456], [8.757, 8.408, 17.397], [0.167, 5.206, 22.806], [1.919, 3.911, 22.432], [1.406, 4.793, 15.22], [10.362, 5.278, 14.211], [5.123, 4.815, 13.173], [7.168, 10.454, 22.808], [7.15, 1.001, 19.217], [1.299, 1.124, 18.008], [8.92, 5.165, 20.848], [3.343, 6.306, 19.136], [1.919, 10.414, 20.851], [5.419, 5.166, 20.85], [5.419, 2.44, 21.045], [7.237, 3.622, 18.811], [5.419, 3.912, 22.433], [7.168, 6.576, 21.332], [6.675, 0.394, 14.731], [8.755, 0.772, 17.318], [0.165, 6.392, 19.142], [1.919, 2.44, 21.043], [8.953, 3.183, 17.077], [3.668, 2.764, 22.859], [3.668, 1.325, 21.334], [6.906, 7.409, 17.677], [7.169, 8.013, 22.86], [1.917, 5.165, 20.849], [1.919, 9.161, 22.433], [0.157, 3.798, 19.048], [3.6, 1.033, 19.064], [0.167, 6.576, 21.332], [5.419, 9.162, 22.434], [0.167, 1.325, 21.333], [1.918, 7.692, 21.041], [3.668, 10.455, 22.809], [6.964, 8.944, 19.116], [1.008, 3.021, 15.842], [1.962, 9.862, 18.826], [0.268, 7.767, 15.291], [7.167, 1.326, 21.334], [3.668, 6.576, 21.332], [5.351, 10.122, 18.741], [7.335, 2.27, 17.6], [6.937, 2.182, 14.263], [9.378, 5.932, 16.84], [5.277, 8.647, 17.229], [4.765, 0.55, 15.394], [1.948, 8.529, 17.291], [4.81, 1.911, 14.181], [2.929, 3.419, 18.066], [5.284, 6.044, 17.094], [1.733, 5.896, 16.984], [5.768, 0.871, 17.148], [3.63, 6.786, 15.237], [3.837, 7.906, 13.604], [3.922, 9.494, 14.786]]}, "structure_after_r2SCAN": {"cell_angstrom": [10.5, 10.5, 28.0], "elements": "O Si Si O O O Si O O O O Si O Si Si O Si Si O O O Si Si O O O O O O O O O Si O O O Si Si O O O Si O O O O Si O Si O Si O O O O Si O O Si Si O O Si Si O O Si O Si O O O Hf O O Hf O O Hf O O O Hf Hf Hf O O Hf O O Hf O O Hf O O O Hf O O O O O O Hf Hf O O O O O O O O O O O Hf Hf O O O O O O Hf Hf O O Hf O O Hf Hf Hf O O O O Hf O Hf Hf Hf Ta Ta O O Ta O O O O O O O Ta O", "tags": "11011110011110101111101110110111100101000000001100000110011111001001000012212211222112212211122211111112211121121222122111212212221122222111122111111111111111", "positions_angstrom": [[1.765, 2.686, 9.399], [1.821, 8.233, 9.322], [0.545, 3.571, 8.74], [-0.317, 10.519, 15.134], [10.171, 4.305, 9.825], [8.401, 8.535, 14.162], [3.277, 4.825, 12.535], [4.433, 6.752, 5.153], [5.133, 9.379, 5.648], [9.15, 9.818, 10.617], [4.856, 5.454, 9.389], [8.344, 6.105, 11.134], [6.745, 5.941, 11.505], [8.955, 9.348, 6.789], [2.407, 1.928, 17.704], [5.259, 4.156, 5.208], [9.976, 8.643, 11.431], [6.454, 4.76, 12.611], [0.081, 9.168, 12.85], [5.052, 10.312, 10.476], [8.726, 4.556, 11.621], [8.358, 6.497, 8.043], [3.496, 10.181, 10.933], [6.617, 3.148, 12.462], [3.263, 3.842, 11.233], [4.256, 7.725, 7.59], [8.692, 6.522, 9.609], [9.077, 7.323, 11.892], [6.817, 6.023, 7.966], [2.412, 4.274, 13.753], [8.507, 2.165, 14.509], [2.938, 6.42, 12.386], [5.561, 0.808, 9.307], [9.848, 2.943, 7.765], [9.446, 10.3, 8.003], [3.348, 9.208, 12.175], [4.066, 5.213, 5.587], [3.117, 2.492, 10.322], [5.896, 3.523, 7.619], [5.955, 1.586, 5.693], [10.474, 4.151, 5.476], [6.244, 3.152, 6.073], [1.408, 8.662, 7.826], [2.59, 8.597, 5.585], [10.284, 9.016, 5.864], [8.441, 7.936, 7.363], [8.776, 3.555, 10.29], [9.187, 1.955, 10.157], [6.064, 0.06, 6.307], [7.864, 3.404, 5.886], [1.165, 8.214, 6.293], [2.559, 4.74, 5.139], [1.379, 4.453, 7.642], [7.187, 0.776, 9.426], [2.868, 1.154, 11.211], [1.242, 4.994, 6.09], [0.971, 6.608, 6.122], [2.578, 6.773, 9.252], [9.881, 9.139, 14.374], [8.777, 0.446, 9.489], [4.551, 2.136, 9.524], [7.351, 3.98, 9.568], [9.262, 3.897, 6.551], [3.867, 6.323, 8.38], [2.75, 9.482, 9.7], [5.434, 0.229, 7.807], [4.122, 8.143, 5.992], [0.625, 8.123, 10.406], [6.134, 4.733, 8.68], [9.126, 5.378, 7.193], [7.634, 10.082, 6.15], [3.843, 5.244, 7.186], [8.629, 6.632, 14.826], [4.982, 7.717, 20.992], [4.981, 10.44, 20.799], [9.813, 1.793, 16.018], [8.482, 7.716, 20.991], [6.734, 5.23, 22.753], [-0.261, 7.605, 17.436], [6.215, 3.082, 15.817], [8.484, 10.44, 20.799], [-0.269, 2.79, 22.803], [8.482, 3.937, 22.38], [8.584, 4.812, 18.558], [5.287, 5.961, 15.079], [3.231, 5.231, 22.754], [8.48, 2.466, 20.991], [3.23, 7.365, 17.451], [3.231, 8.039, 22.806], [6.731, 2.789, 22.809], [8.267, 9.938, 18.743], [-0.309, 9.26, 18.921], [7.11, 5.248, 14.023], [8.483, 9.186, 22.382], [-0.268, 8.039, 22.805], [-0.268, 10.481, 22.756], [7.105, 6.292, 19.064], [1.383, 4.911, 18.751], [5.237, 7.478, 13.643], [3.298, 8.969, 19.041], [6.796, 7.017, 15.692], [3.013, 1.386, 16.312], [8.354, 8.457, 17.358], [-0.269, 5.231, 22.754], [1.482, 3.936, 22.38], [1.148, 4.93, 15.125], [10.076, 5.42, 14.177], [4.855, 4.868, 13.113], [6.732, 10.479, 22.756], [6.729, 1.017, 19.162], [0.926, 1.179, 17.798], [8.483, 5.19, 20.796], [2.934, 6.339, 19.096], [1.482, 10.439, 20.799], [4.982, 5.191, 20.797], [4.982, 2.466, 20.993], [6.837, 3.628, 18.75], [4.982, 3.937, 22.38], [6.731, 6.602, 21.28], [6.387, 0.427, 14.738], [8.434, 0.848, 17.344], [-0.251, 6.415, 19.102], [1.482, 2.465, 20.991], [8.576, 3.239, 17.023], [3.232, 2.79, 22.806], [3.231, 1.35, 21.282], [6.506, 7.454, 17.632], [6.732, 8.038, 22.807], [1.481, 5.19, 20.797], [1.482, 9.186, 22.381], [-0.247, 3.82, 18.991], [3.17, 1.059, 18.946], [-0.269, 6.601, 21.279], [4.983, 9.187, 22.382], [-0.27, 1.351, 21.28], [1.481, 7.717, 20.989], [3.232, 10.48, 22.757], [6.545, 8.967, 19.077], [0.668, 3.192, 15.796], [1.571, 9.932, 18.753], [-0.091, 7.854, 15.317], [6.731, 1.351, 21.282], [3.231, 6.602, 21.279], [4.946, 10.153, 18.684], [6.968, 2.28, 17.544], [6.677, 2.197, 14.207], [8.993, 5.989, 16.806], [4.862, 8.681, 17.188], [4.445, 0.598, 15.295], [1.557, 8.583, 17.256], [4.541, 1.895, 14.016], [2.549, 3.468, 18.024], [4.894, 6.09, 17.038], [1.36, 5.963, 16.955], [5.401, 0.894, 17.088], [3.219, 6.75, 15.154], [3.51, 7.923, 13.563], [3.589, 9.519, 14.75]]}, "run_times": ["melt and quench of 2 cells with the learned potential PET-MAD, 64 runs (158 atoms): 1,997 to 5,531 s each on 4 vCPUs (AMD EPYC, Intel Xeon).", "r²SCAN relaxation, 128 runs (158 atoms): 118 to 1,079 s each on 16 vCPUs (AMD EPYC, Intel Xeon).", "HSE06 single point, 4 runs (158 atoms): 459 to 984 s each on 16 vCPUs (AMD EPYC, Intel Xeon)."]}